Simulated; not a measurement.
{"formula": "Co5Pt", "space_group": "P-62m", "property": "orbital make-up of the electronic states", "method": {"name": "r²SCAN, with Löwdin's projections of the states", "program": "our DFT code", "known_error": "In our tests on 61 crystals, our DFT code and VASP agreed within 0.05 eV on a centre and 1 point on a share nine times in ten, but another choice of orbitals often changes a share by 10 to 60% of itself, and typically moves a centre by 0.1 eV, or by 0.3 for an early metal's d and 0.7 for a metal's p."}, "notes": ["Our DFT code projects the states on free atoms' orbitals, made orthogonal by Löwdin's method, and our own script averages over energy, so counts and shares are approximate.", "A shell's centre is the mean energy of the middle 80% of its filled states, over all its element's atoms, and its marks are the means around their 10% and 90% points. Its count includes its share of the bonds, so a formally empty shell has one too.", "Energies are from the Fermi level, and states are counted down to −12 eV. A shell may have gaps between its marks, so its centre is a mean and needn't be a level. Weight in a distant band can pull a mark far out, and the centre too.", "Densities of states are of both spins, and are converged to about 5%, except beside narrow peaks and in dips. Those at the Fermi level are averaged over about 0.1 eV, so beside a steep edge they take in its tail.", "The rest of the states lies in shells that aren't named, such as most elements' outer s, or in no orbital, as between the atoms. Most metals' empty p shells aren't projected on, so their neighbours' counts and shares take in part of that weight.", "These states are calculated without spin–orbit coupling, which would split Pt 5d.", "The remaining notes are on the crystal's structure and ground state.", "r²SCAN puts the magnetic metals Cr, Fe and Co too low in energy beside many of their compounds, so one that has been made can seem unstable, most of all where that element is among its competing phases.", "r²SCAN can give a metal moments that are too large, or that the real one lacks, and can choose the wrong order."], "structure": {"cell": {"a": 4.431, "c": 4.076}, "sites": [["Co", "2c", "1/3", "2/3", 0], ["Co", "3g", 0.3465, 0, 0.5], ["Pt", "1a", 0, 0, 0]], "relaxed_in": "r²SCAN", "starting_structure": "a calculated one from the Alexandria database"}, "values": {"filled_shells": {"Co 3d": {"electrons_per_atom": 7.7, "centre_eV": -2.68, "lower_mark_eV": -5.0, "upper_mark_eV": -0.8}, "Pt 5d": {"electrons_per_atom": 9.0, "centre_eV": -4.37, "lower_mark_eV": -6.1, "upper_mark_eV": -1.4}}, "states_at_the_fermi_level_per_eV_per_atom": 0.81, "mean_states_per_eV_per_atom_in_ranges_from_the_fermi_level": {"−1.5 to 0 eV": 1.25, "−0.3 to 0 eV": 0.73, "0 to 0.3 eV": 0.71, "0 to 1.5 eV": 1.13}, "shares_at_the_fermi_level_percent": {"Co 3d": 82, "Pt 5d": 7, "the rest": 12}, "states_at_the_fermi_level_per_eV_per_atom_of_its_element": {"Co 3d": 0.79, "Pt 5d": 0.33}}, "ground_state": {"method": "r²SCAN", "program": "our DFT code", "energy_above_hull_meV_per_atom": 46, "magnetic_order": "ferromagnetic"}, "notes_on_the_results": {"notes": ["Within 1.5 eV of the Fermi level the density of states, per eV and atom and averaged over about 0.1 eV, is highest (2.36) at −1.40 eV. It stays above half of that from −2.38 to −0.83 eV. Within 1.5 eV of the Fermi level it is lowest (0.60) at the upper end of that range."]}, "run_times": {"this_property": ["Our DFT code, r²SCAN single point with density of states (6 atoms, 9×9×9 k-mesh, 4,624-point k-mesh for the density of states, spin-polarised): 33 s on 16 vCPUs (AMD EPYC)."]}}